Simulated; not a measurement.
{"formula": "LaRuZn", "space_group": "P2_1/c", "property": "optical response and colour of a metal", "method": {"name": "r²SCAN", "program": "dft", "known_error": "In our tests on 21 metals, its reflectance near 633 nm missed the measured one by 4 percentage points in the median, but by 19 to 28 in copper, TiN and AuAl₂, and in an earlier test by 38 in VN."}, "notes": ["The spectrum is that of independent particles, without local fields or spin–orbit coupling. The free electrons' damping isn't calculated, but taken as 0.1 eV. The transitions between bands are smeared by 0.1 eV, and their lifetimes, which would smooth peaks and dips, are left out.", "A reflectance is a flat surface's at normal incidence, and the colour is that of its mirror reflection in daylight. They and ε are means over polarisations. The film is free-standing and has that mean ε, and the sunlight is AM1.5G. The sphere is far smaller than the wavelength, and a value for a range is a mean over photon energy.", "r²SCAN misplaces the f levels of La, so the transitions from or to them are unreliable.", "The lowest plasmon is taken as the first energy at which ε₁ rises through zero with an ε₂ under 2, or under 5 if that zero is sharp. The strongest peak of energy loss can lie far higher. Over 8 eV ε₁ often grazes zero, so the plasmon can be many eV wide, and another zero could have counted. Its energy hasn't been tested against measurement."], "values": {"unscreened_plasma_energy_of_free_electrons_eV": 2.17, "least_unscreened_plasma_energy_over_polarisations_eV": 1.94, "polarisation_of_plasmon_and_onset": "in the direction in which the crystal conducts best", "lowest_plasmon_eV": 12.65, "interband_onset_eV": null, "reflectance_percent": {"450 nm": 54, "550 nm": 55, "633 nm": 59, "650 nm": 59}, "permittivity_at_633_nm": {"ε1": 0.13, "ε2": 28}, "interband_ε2": {"0.5 eV": 59, "0.75 eV": 39, "1 eV": 37, "1.25 eV": 32, "1.5 eV": 32, "2 eV": 27, "3 eV": 18, "5 eV": 6.7}, "colour_CIELAB": {"L*": 80, "a*": 2, "b*": 2, "C*": 3}, "sunlight_absorbed_by_an_opaque_piece_percent": 42, "daylight_through_a_10_nm_film_percent": 19, "width_of_hyperbolic_range_eV": 0.0, "absorption_of_a_small_sphere_in_water_um2_per_um3": {"400 to 700 nm": 13, "700 to 1350 nm": 3.8}, "mean_interband_ε2_from_800_to_2500_nm": 38}, "structure": {"cell": {"a": 6.148, "b": 5.804, "c": 7.652, "beta": 111.19}, "sites": [["La", "4e", 0.1938, 0.0885, 0.3677], ["Ru", "4e", 0.19, 0.6185, 0.5602], ["Zn", "4e", 0.4064, 0.5923, 0.3221]], "relaxed_in": "r²SCAN", "starting_structure": "a calculated one from the Alexandria database"}, "ground_state": {"method": "r²SCAN", "program": "dft", "energy_above_hull_meV_per_atom": 65, "magnetic_order": "none"}, "notes_on_the_results": {"notes": ["The free electrons' plasma energy is 2.17 eV (2.5 at 26° from c, 2.0 at 47° from a and 1.9 along b). The plasmon is given for light polarised in the direction in which the crystal conducts best. That polarisation's ε₁ first rises through zero at 0.28 eV, but with an ε₂ of 94 that is too damped to count as a plasmon. The lowest zero that is sharp, or has little loss, is the plasmon at 12.65 eV.", "For light polarised in the direction in which the crystal conducts best, the ε₂ of the transitions between bands is already over 1 at 0.3 eV, the lowest energy that is looked at, so no onset is given. A clear window, in which it stays under 1 just above the plasmon, is looked for only where the plasmon lies under 5 eV.", "At 633 nm, by axis, ε is −4.0 + 25i at 8° from a, 1.8 + 26i nearly perpendicular to the ab plane and 2.6 + 31i along b. Depending on the polarisation, the reflectance runs from 57 to 60%, a contrast of 2 points by the unrounded values.", "The absorption of a small sphere of it in water has no strong, clear peak between 0.5 and 5 eV, but rises to 80 μm² per μm³ by 5 eV. The sphere's plasmon needs ε₁ near −3.5 and a small ε₂.", "From 1.76 eV to 2.78 eV, ε₁ is negative for one polarisation and positive for another. But to count as hyperbolic it has to be larger in size than ε₂ in both, and no such range is 0.05 eV wide. Within that stretch it comes nearest at 2.44 eV, where ε is −2.5 + 19i at 10° from a and 2.9 + 22i nearly perpendicular to the ab plane."]}, "run_times": {"this_property": ["r²SCAN single point with independent-particle optics (12 atoms, 252 k-points, 221 bands, k·p interpolation between the k-points): 93 s on 16 vCPUs (AMD EPYC)."]}}